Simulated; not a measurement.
{"material": "amorphous Nb₄₇Ti₃₄Te₁₉ oxide", "family": "optical oxide films and glasses", "design": {"base": "Nb", "second": "Ti", "second_percent": 34, "third": "Te", "third_percent": 19, "fourth": null, "fourth_percent": 0}, "nominal_atomic_percent": {"Nb": 14.53, "O": 69.09, "Te": 5.87, "Ti": 10.51}, "method": "One cell of this glass, which learned potentials quenched from the melt and DFT then relaxed. One cell's values scatter about the glass's. Springs kept the hot anions from pairing. So fast a quench leaves more disorder than a real glass has, and the composition may really crystallise or unmix. VASP then calculated the cells in r²SCAN+rVV10 at one k-point, without spin. A cell counts as relaxed if no force is over 0.15 eV/Å. A learned potential proposes how the ions follow a strain or a field, and directions in which it slides are pinned. That can leave one cell's modulus a fifth too high. The moduli are Voigt's averages, an upper bound. Neighbours are counted within 1.32 times the cation's usual distance to its three nearest anions, and their means are over the cations. The mean bond length averages each kind of bond's median. The formation energy is from the elements' crystals and molecules, whose runs had their own cutoff and k-meshes, with no correction. The electrons' responses are plain r²SCAN's. The spectrum is of independent electrons on a finer mesh, with the empty bands raised by HSE06's shift. Tauc's line is fitted where α is 30,000 to 200,000 per cm, and no gap is given where it ends well below the cells' lowest transitions. The index is at 633 nm, from ε∞ in a finite field, with that spectrum's dispersion.", "check_against_measurements": {"summary": "Against measurements on dense films and bulk glasses of oxides and oxynitrides, this method's mean error, and its root-mean-square error in a change, were: density 1% low and 5% (45 cases); Young's modulus 18% low and 21% (29 cases); index 1% high and 3% (34 cases); dielectric constant κ 3% low and 37% (76 cases); Tauc gap 13% low and 23% (31 cases, and 1 with no value). Over amorphous materials of all sorts, they were 1% high and 2% for 50 bond lengths, and 1% high and 13% for 53 coordination numbers. No formation energy or thermal conductivity was compared.", "properties": {"density": {"bar": "met", "least_change_taken_as_resolved": "12%"}, "Young's modulus": {"bar": "missed, with an error in a change of 21% (23% among films), against a bar of 11% and 64% for predicting no change", "least_change_taken_as_resolved": "26%"}, "refractive index": {"bar": "missed, with an error in a change of 4.1% among films, against a bar of 3.5% and 19% for predicting no change", "least_change_taken_as_resolved": "7%"}, "dielectric constant κ": {"bar": "missed, with an error in a change of 37% (45% among films), against a bar of 15% and 90% for predicting no change", "least_change_taken_as_resolved": "57%"}, "Tauc gap": {"bar": "missed, with an error in a change of 23%, against a bar of 9% and 39% for predicting no change", "least_change_taken_as_resolved": "26%"}, "mean bond length": {"bar": "missed, with an error in a change of 2.7% among films, against a bar of 2% and 22% for predicting no change", "least_change_taken_as_resolved": "4%"}, "mean coordination number": {"bar": "missed, with an error in a change of 13% (15% among films), against a bar of 10% and 69% for predicting no change", "least_change_taken_as_resolved": "17%"}}}, "atoms_in_the_cell": {"Nb": 14, "O": 67, "Te": 6, "Ti": 10}, "density_g_per_cm3": 4.693, "youngs_modulus_gpa": 90.897, "mean_coordination": 5.433, "mean_bond_length_angstrom": 1.952, "formation_energy_ev_per_atom": -2.68, "static_dielectric_constant": 28.044, "refractive_index": 2.322, "tauc_gap_ev": 3.906, "bulk_modulus_gpa": 68.998, "shear_modulus_gpa": 35.495, "electronic_dielectric_constant": 5.076, "hse06_gap_between_levels_at_gamma_ev": 3.865, "failures": [], "structure_from_the_learned_potential": {"cubic_cell_side_angstrom": 10.839, "positions_angstrom": {"Nb": [[8.443, 0.634, 4.248], [2.027, 10.271, 1.844], [0.43, 6.299, 8.694], [1.135, 9.764, 7.237], [4.36, 8.062, 6.153], [6.704, 9.892, 0.424], [3.149, 7.374, 0.043], [8.455, 0.081, 7.997], [9.587, 1.027, 0.606], [10.13, 3.418, 4.86], [6.983, 4.171, 5.247], [10.211, 3.333, 9.754], [1.498, 0.999, 4.968], [5.227, 0.421, 5.185]], "O": [[3.694, 3.265, 2.196], [5.235, 9.36, 4.837], [5.151, 4.596, 4.78], [2.825, 0.793, 0.555], [3.539, 5.19, 0.196], [1.407, 4.846, 7.636], [9.162, 9.9, 3.504], [10.307, 1.367, 4.817], [0.519, 4.742, 10.028], [8.807, 2.914, 0.407], [1.955, 7.131, 9.356], [7.581, 9.582, 8.811], [1.906, 0.919, 6.881], [9.824, 6.217, 7.213], [10.204, 10.271, 7.52], [10.766, 2.683, 8.095], [1.674, 0.852, 3.047], [8.562, 5.303, 1.381], [2.636, 5.438, 3.166], [9.236, 7.579, 1.622], [7.42, 1.705, 8.127], [2.699, 9.118, 0.309], [0.166, 10.552, 1.117], [1.429, 7.342, 4.64], [1.821, 6.64, 1.233], [7.381, 6.574, 8.724], [0.691, 7.892, 7.188], [4.946, 2.883, 10.592], [1.197, 2.912, 5.496], [6.584, 0.643, 3.818], [7.894, 4.9, 3.675], [5.332, 9.42, 10.018], [5.804, 8.228, 7.28], [5.824, 9.676, 2.002], [4.023, 7.284, 4.316], [3.563, 3.436, 6.793], [4.72, 6.895, 9.662], [8.067, 0.101, 6.036], [7.299, 5.89, 5.972], [0.895, 8.702, 2.463], [0.266, 2.116, 0.177], [6.532, 5.156, 10.826], [3.564, 0.998, 4.727], [1.641, 10.372, 9.049], [6.581, 0.889, 0.325], [6.542, 3.226, 2.143], [0.091, 5.132, 5.093], [6.499, 4.123, 7.382], [7.211, 7.846, 10.814], [1.003, 10.055, 5.315], [4.292, 7.37, 1.679], [9.418, 7.241, 4.342], [8.795, 4.544, 9.207], [3.202, 9.288, 2.951], [8.194, 2.668, 4.287], [5.206, 0.358, 7.043], [8.825, 3.877, 6.259], [10.188, 3.652, 3.022], [9.899, 6.882, 9.83], [3.091, 9.107, 6.883], [8.849, 1.423, 2.327], [3.981, 6.247, 6.759], [6.746, 7.378, 3.138], [2.475, 2.379, 9.095], [6.042, 2.313, 5.75], [8.66, 10.018, 0.786], [9.265, 0.878, 9.57]], "Te": [[3.111, 0.642, 9.518], [5.708, 2.335, 7.657], [5.046, 4.785, 9.829], [3.426, 4.878, 5.538], [2.31, 4.463, 1.594], [5.198, 2.109, 1.485]], "Ti": [[8.182, 5.368, 7.542], [6.199, 8.031, 9.074], [1.692, 3.028, 7.485], [8.345, 6.591, 2.972], [2.327, 7.417, 3.127], [8.223, 6.305, 10.605], [9.935, 9.155, 2.025], [5.158, 8.224, 3.023], [10.701, 6.832, 5.527], [8.417, 3.486, 2.204]]}}, "structure_relaxed_by_dft": {"cubic_cell_side_angstrom": 10.857, "positions_angstrom": {"Nb": [[8.501, 0.649, 4.253], [1.992, 10.271, 1.81], [0.434, 6.194, 8.675], [1.159, 9.747, 7.22], [4.362, 8.054, 6.171], [6.685, 9.952, 0.495], [3.136, 7.375, 10.83], [8.514, 0.101, 7.971], [9.537, 1.044, 0.619], [10.17, 3.424, 4.931], [6.982, 4.135, 5.289], [10.173, 3.222, 9.68], [1.544, 1.019, 4.949], [5.237, 0.407, 5.152]], "O": [[3.796, 3.409, 2.153], [5.206, 9.356, 4.845], [5.158, 4.606, 4.803], [2.782, 0.799, 0.54], [3.579, 5.219, 0.12], [1.396, 4.854, 7.661], [9.203, 9.911, 3.503], [10.353, 1.372, 4.85], [0.455, 4.642, 9.987], [8.842, 2.959, 0.459], [1.914, 7.143, 9.358], [7.727, 9.507, 8.66], [1.982, 0.957, 6.869], [9.825, 6.243, 7.266], [10.278, 10.381, 7.501], [10.829, 2.63, 7.993], [1.661, 0.832, 3.026], [8.637, 5.328, 1.49], [2.527, 5.431, 3.157], [9.1, 7.608, 1.587], [7.32, 1.617, 8.141], [2.765, 9.14, 0.286], [0.116, 10.557, 1.135], [1.386, 7.374, 4.619], [1.81, 6.572, 1.166], [7.397, 6.551, 8.855], [0.671, 7.91, 7.187], [5.113, 2.983, 10.62], [1.251, 2.922, 5.471], [6.629, 0.632, 3.824], [7.863, 4.92, 3.727], [5.46, 9.589, 9.949], [5.829, 8.198, 7.277], [5.706, 9.706, 2.009], [3.991, 7.267, 4.346], [3.571, 3.465, 6.807], [4.764, 7.014, 9.718], [8.094, 0.122, 6.034], [7.313, 5.883, 6.032], [0.866, 8.644, 2.361], [0.226, 2.056, 0.141], [6.559, 5.339, 0.195], [3.586, 1.025, 4.665], [1.647, 10.374, 9.039], [6.733, 0.951, 0.437], [6.576, 3.23, 2.247], [0.116, 5.152, 5.158], [6.511, 4.076, 7.354], [7.224, 8.011, 10.832], [1.051, 10.085, 5.317], [4.186, 7.354, 1.724], [9.425, 7.258, 4.345], [8.739, 4.29, 9.062], [3.124, 9.284, 2.964], [8.233, 2.677, 4.351], [5.138, 0.374, 7.009], [8.868, 3.907, 6.278], [10.198, 3.679, 3.091], [9.874, 6.742, 9.904], [3.101, 9.102, 6.927], [8.896, 1.443, 2.377], [3.974, 6.244, 6.777], [6.702, 7.397, 3.145], [2.493, 2.318, 9.104], [6.04, 2.292, 5.762], [8.672, 10.047, 0.776], [9.243, 0.986, 9.557]], "Te": [[3.122, 0.583, 9.546], [5.66, 2.316, 7.662], [5.203, 4.894, 9.912], [3.436, 4.89, 5.54], [2.33, 4.498, 1.54], [5.24, 2.185, 1.498]], "Ti": [[8.175, 5.382, 7.595], [6.302, 8.117, 9.062], [1.736, 2.924, 7.486], [8.309, 6.592, 3.04], [2.277, 7.401, 3.089], [8.28, 6.459, 10.801], [9.92, 9.151, 2.01], [5.091, 8.214, 3.035], [10.716, 6.851, 5.542], [8.459, 3.517, 2.249]]}}, "run_times": ["melt and quench on the learned potential PET-MAD-S 1.6 (with VASP's single points, to correct its pressure), 6 runs (97 to 104 atoms): 7,388 to 17,215 s each on 4 vCPUs (AMD EPYC).", "r²SCAN+rVV10 relaxation in VASP, 6 runs (97 to 104 atoms): 583 to 4,071 s each on 16 vCPUs (AMD EPYC, Intel Xeon).", "r²SCAN response to a field in VASP, 4 runs (97 to 104 atoms): 2,131 to 4,624 s each on 16 vCPUs (AMD EPYC).", "r²SCAN+rVV10 force constants in VASP, 4 runs (97 to 104 atoms): 590 to 1,113 s each on 16 vCPUs (AMD EPYC, Intel Xeon).", "r²SCAN+rVV10 elastic constants in VASP, 6 runs (97 to 104 atoms): 999 to 2,283 s each on 16 vCPUs (AMD EPYC, Intel Xeon).", "HSE06 levels in VASP, 4 runs (97 to 104 atoms): 228 to 424 s each on 16 vCPUs (AMD EPYC, Intel Xeon).", "r²SCAN optical spectrum in VASP, 4 runs (97 to 104 atoms): 724 to 1,041 s each on 16 vCPUs (AMD EPYC, Intel Xeon).", "r²SCAN response to a field in VASP (again, by damped steps, as the Born charges had missed their sum rule) (100 atoms): 7,016 s on 16 vCPUs (AMD EPYC)."]}